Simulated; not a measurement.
{"material": "amorphous Zn₀.₈Y₀.₂O₁.₁ on GaN", "family": "amorphous insulators on GaN and silicon carbide", "design": {"channel": "GaN", "host": "Zn", "guest": "Y", "share": 0.2, "nitrogen": 0}, "what": "one cell of amorphous Zn₀.₈Y₀.₂O₁.₁", "formula": "Y12Zn48O66", "method": "Quenched from the melt with the learned potential PET-MAD, which also gave the vibrations, and relaxed with its cell in r²SCAN (our DFT code). The gap with vibrations is from one snapshot, so its difference from the gap at rest is noisy. A gap is at Γ. It passes over one filled level for every 20 anions, and up to as many empty ones that are spread over fewer than ten atoms. The optical permittivity is from r²SCAN in VASP.", "check_against_measurements": {"summary": "Barriers for holes were compared with 18 photoemission values from three groups, mostly of simple oxides on GaN. A change of insulator within one group's values was 0.63 eV off, against 1.03 eV for predicting no change, but among the metal oxides alone it was hardly better than predicting no change. Barriers for electrons failed the same check (1.6 eV off, no better than no change), and oxynitrides, the interface's own dipole and the other properties are unchecked.", "properties": {"barrier for holes": {"bar": "missed, with an error in a change of 0.63 eV, where 0.5 was allowed and predicting no change gives 1.03", "least_change_taken_as_resolved": "0.65 eV"}}, "failed": {"barrier for electrons": "an error in a change of 1.63 eV, against a bar of 0.50 and 1.60 for predicting no change"}}, "known_limit": "Against 12 measured cases on GaN and SiC, ten of this method's conduction edges were within about 0.8 eV, as often high as low. MgO's was about 3 eV too low, and that of an oxide of Al and Ti 1.5 eV too high. So a change in the barrier for electrons between insulators was no better than predicting none.", "caveats": ["By our own rule, a cell is partly crystallised if its cations' strongest Bragg peak is over half a perfect crystal's. Glassy ones have 0.15 to 0.4 of it, and some lie between.", "The hybrid's gaps of these glasses can miss those of real films by about 2 eV either way. Silica's is 9.9 eV against a measured 8.9 (Afanas'ev and Stesmans, 2000), and MgO's barriers on GaN are 2.3 eV for holes and 0.1 for electrons, against a measured 1.2 and 2.8 (Supardan and colleagues, 2019)."], "quench_ps": 15.3, "partly_crystallised": false, "density_g_cm3": 5.253, "optical_permittivity_zz": 3.963, "gap_ev": {"r2scan": 1.966, "hse06": 3.131, "dielectric_dependent_pbe0": 3.881, "dielectric_dependent_pbe0_with_vibrations": 3.665}, "cations": {"Y": {"anions_around": 6.167, "median_bond_angstrom": 2.296}, "Zn": {"anions_around": 3.979, "median_bond_angstrom": 1.986}}, "largest_force_left_ev_angstrom": 0.042, "structure_from_learned_potential": {"lattice_angstrom": [[11.844, 0.0, 0.0], [0.0, 11.844, 0.0], [0.0, 0.0, 11.844]], "sites_fractional": [["Zn", 0.4712, 0.0862, 0.8662], ["O", 0.293, 0.723, 0.8629], ["Zn", 0.3809, 0.692, 0.2629], ["O", 0.6439, 0.663, 0.5328], ["Zn", 0.8215, 0.4975, 0.7766], ["Zn", 0.96, 0.1434, 0.0338], ["Zn", 0.7204, 0.2137, 0.7672], ["Zn", 0.2392, 0.0807, 0.7183], ["Y", 0.6265, 0.6435, 0.3419], ["O", 0.7288, 0.4089, 0.458], ["O", 0.5342, 0.7027, 0.8301], ["O", 0.6595, 0.4833, 0.7321], ["Zn", 0.7952, 0.1118, 0.4898], ["Y", 0.0146, 0.9738, 0.8187], ["O", 0.9201, 0.4299, 0.048], ["Y", 0.0714, 0.4294, 0.9407], ["O", 0.2429, 0.0412, 0.3143], ["Zn", 0.8493, 0.7453, 0.9129], ["O", 0.2144, 0.6755, 0.2861], ["Y", 0.9651, 0.2532, 0.7454], ["O", 0.6163, 0.8708, 0.0301], ["O", 0.1434, 0.2293, 0.4132], ["O", 0.6313, 0.3862, 0.0146], ["Zn", 0.7951, 0.3425, 0.99], ["O", 0.4358, 0.6686, 0.4086], ["O", 0.8508, 0.7643, 0.0793], ["Y", 0.0472, 0.8854, 0.5234], ["O", 0.172, 0.035, 0.8802], ["O", 0.3441, 0.0892, 0.579], ["O", 0.2798, 0.4787, 0.4305], ["O", 0.2159, 0.8397, 0.444], ["Zn", 0.5115, 0.9904, 0.086], ["Zn", 0.2246, 0.7657, 0.7212], ["O", 0.1117, 0.6789, 0.6219], ["O", 0.2407, 0.1666, 0.1185], ["O", 0.8142, 0.3344, 0.8243], ["Y", 0.2074, 0.8681, 0.251], ["Zn", 0.3304, 0.5162, 0.022], ["O", 0.5726, 0.213, 0.7206], ["O", 0.0122, 0.861, 0.2561], ["O", 0.5897, 0.9961, 0.7858], ["O", 0.8079, 0.6105, 0.3724], ["Zn", 0.3125, 0.9255, 0.5467], ["O", 0.9834, 0.1309, 0.1971], ["Zn", 0.8203, 0.2, 0.2248], ["Zn", 0.62, 0.236, 0.0845], ["O", 0.6718, 0.8172, 0.2989], ["Zn", 0.6036, 0.8382, 0.796], ["Zn", 0.5017, 0.7393, 0.5573], ["O", 0.0415, 0.238, 0.9258], ["Zn", 0.9751, 0.7246, 0.7197], ["O", 0.702, 0.5591, 0.1774], ["Zn", 0.76, 0.889, 0.4163], ["O", 0.8968, 0.7957, 0.4538], ["Zn", 0.6232, 0.0812, 0.3081], ["Zn", 0.1494, 0.7222, 0.9567], ["Zn", 0.9422, 0.0032, 0.297], ["Zn", 0.5369, 0.3685, 0.7104], ["O", 0.5786, 0.1159, 0.9895], ["O", 0.3378, 0.1764, 0.83], ["O", 0.3616, 0.6479, 0.6187], ["O", 0.9758, 0.0339, 0.4547], ["O", 0.3699, 0.8042, 0.1573], ["Zn", 0.2514, 0.3268, 0.1302], ["Zn", 0.13, 0.1509, 0.2603], ["O", 0.8799, 0.338, 0.2977], ["O", 0.7657, 0.8566, 0.8294], ["Zn", 0.6608, 0.5025, 0.5717], ["Zn", 0.3601, 0.3301, 0.8466], ["O", 0.3825, 0.4201, 0.1467], ["O", 0.5309, 0.4765, 0.3109], ["O", 0.7925, 0.5903, 0.9165], ["Zn", 0.4186, 0.5238, 0.5113], ["Zn", 0.0434, 0.163, 0.5232], ["O", 0.4775, 0.5933, 0.0347], ["Zn", 0.3692, 0.416, 0.3079], ["Zn", 0.7774, 0.4662, 0.2976], ["Zn", 0.926, 0.7123, 0.3052], ["O", 0.1903, 0.9133, 0.6701], ["O", 0.4654, 0.8875, 0.5856], ["O", 0.4029, 0.9565, 0.9625], ["O", 0.0175, 0.772, 0.8706], ["Zn", 0.8433, 0.5863, 0.0888], ["O", 0.925, 0.9858, 0.986], ["O", 0.0328, 0.4306, 0.7634], ["Y", 0.575, 0.3119, 0.4007], ["Zn", 0.1356, 0.5807, 0.1856], ["O", 0.9466, 0.8808, 0.6745], ["Zn", 0.2485, 0.9463, 0.9851], ["Zn", 0.8876, 0.3644, 0.4683], ["O", 0.3934, 0.2529, 0.347], ["O", 0.2454, 0.3644, 0.9594], ["Zn", 0.1414, 0.3917, 0.3963], ["Zn", 0.2035, 0.1817, 0.9509], ["O", 0.1424, 0.4095, 0.2243], ["O", 0.7965, 0.1846, 0.0494], ["O", 0.7204, 0.9705, 0.5561], ["O", 0.1728, 0.5749, 0.0229], ["O", 0.0228, 0.455, 0.4856], ["O", 0.6536, 0.2419, 0.2412], ["O", 0.4928, 0.0367, 0.2334], ["O", 0.6204, 0.146, 0.4651], ["Zn", 0.9812, 0.8691, 0.0893], ["Y", 0.4444, 0.7726, 0.9904], ["Y", 0.5432, 0.0545, 0.6068], ["O", 0.5114, 0.4076, 0.5551], ["Zn", 0.7123, 0.8131, 0.1468], ["O", 0.4389, 0.4629, 0.8176], ["Zn", 0.293, 0.1633, 0.4455], ["O", 0.8361, 0.0929, 0.7869], ["O", 0.883, 0.6023, 0.663], ["O", 0.1482, 0.8513, 0.065], ["O", 0.9734, 0.5924, 0.2035], ["O", 0.8878, 0.2305, 0.5657], ["Y", 0.7353, 0.0151, 0.9402], ["Y", 0.6096, 0.539, 0.9034], ["O", 0.7841, 0.0481, 0.3249], ["Zn", 0.3638, 0.1284, 0.2326], ["Y", 0.2306, 0.6563, 0.4729], ["Zn", 0.5538, 0.473, 0.1426], ["Zn", 0.0339, 0.5225, 0.6289], ["Zn", 0.7969, 0.9444, 0.6914], ["Zn", 0.3981, 0.6184, 0.774], ["Zn", 0.9804, 0.4171, 0.2022], ["Zn", 0.8208, 0.6657, 0.5252], ["O", 0.0822, 0.1265, 0.6817]]}, "structure_after_r2scan": {"lattice_angstrom": [[11.765, -0.206, -0.152], [-0.206, 11.874, -0.121], [-0.152, -0.121, 11.912]], "sites_fractional": [["Zn", 0.463, 0.083, 0.8698], ["O", 0.2874, 0.7164, 0.8654], ["Zn", 0.3766, 0.6931, 0.2691], ["O", 0.6509, 0.6631, 0.5326], ["Zn", 0.8183, 0.4962, 0.7762], ["Zn", 0.9549, 0.146, 0.0364], ["Zn", 0.7178, 0.214, 0.7706], ["Zn", 0.2394, 0.0766, 0.7215], ["Y", 0.6319, 0.6443, 0.3397], ["O", 0.7382, 0.4082, 0.4626], ["O", 0.5284, 0.7041, 0.8293], ["O", 0.6567, 0.483, 0.7291], ["Zn", 0.7947, 0.1216, 0.4902], ["Y", 0.0036, 0.9755, 0.8319], ["O", 0.9204, 0.4341, 0.0426], ["Y", 0.0707, 0.4242, 0.9392], ["O", 0.2426, 0.0393, 0.3123], ["Zn", 0.8323, 0.7495, 0.9076], ["O", 0.2097, 0.6745, 0.2922], ["Y", 0.9647, 0.2463, 0.7421], ["O", 0.616, 0.8765, 0.0363], ["O", 0.152, 0.2305, 0.4138], ["O", 0.6272, 0.3864, 0.0077], ["Zn", 0.7912, 0.3447, 0.9852], ["O", 0.4493, 0.6648, 0.4044], ["O", 0.8438, 0.7633, 0.0736], ["Y", 0.0545, 0.8923, 0.5354], ["O", 0.1677, 0.0299, 0.888], ["O", 0.3537, 0.0804, 0.5726], ["O", 0.2839, 0.4808, 0.421], ["O", 0.2165, 0.8321, 0.4514], ["Zn", 0.5102, 0.9937, 0.089], ["Zn", 0.2228, 0.769, 0.7297], ["O", 0.1088, 0.6827, 0.631], ["O", 0.2412, 0.1683, 0.1202], ["O", 0.8189, 0.3356, 0.8214], ["Y", 0.2037, 0.863, 0.2564], ["Zn", 0.3277, 0.5202, 0.0249], ["O", 0.5711, 0.2156, 0.7154], ["O", 0.0073, 0.8612, 0.2549], ["O", 0.5829, 0.0026, 0.7892], ["O", 0.8128, 0.6097, 0.3744], ["Zn", 0.3227, 0.9142, 0.5554], ["O", 0.982, 0.1327, 0.1989], ["Zn", 0.8233, 0.2016, 0.2262], ["Zn", 0.6217, 0.2409, 0.0851], ["O", 0.6813, 0.8177, 0.3002], ["Zn", 0.5796, 0.8419, 0.7685], ["Zn", 0.5054, 0.7339, 0.5516], ["O", 0.0392, 0.2323, 0.9254], ["Zn", 0.9728, 0.7253, 0.7236], ["O", 0.7054, 0.559, 0.1761], ["Zn", 0.7702, 0.893, 0.42], ["O", 0.9037, 0.7977, 0.459], ["Zn", 0.6257, 0.0791, 0.3085], ["Zn", 0.143, 0.7204, 0.9593], ["Zn", 0.9448, 0.0045, 0.2983], ["Zn", 0.5322, 0.3676, 0.7001], ["O", 0.5732, 0.1162, 0.9934], ["O", 0.3347, 0.1747, 0.8307], ["O", 0.3572, 0.6441, 0.6125], ["O", 0.9888, 0.0318, 0.4535], ["O", 0.3636, 0.7944, 0.1561], ["Zn", 0.2508, 0.3286, 0.1305], ["Zn", 0.1328, 0.1494, 0.2603], ["O", 0.8826, 0.3447, 0.298], ["O", 0.7498, 0.8568, 0.8219], ["Zn", 0.6654, 0.5033, 0.5701], ["Zn", 0.3554, 0.3306, 0.846], ["O", 0.3813, 0.4283, 0.1482], ["O", 0.5446, 0.47, 0.3068], ["O", 0.7889, 0.5901, 0.9138], ["Zn", 0.4166, 0.525, 0.5128], ["Zn", 0.0512, 0.1661, 0.5222], ["O", 0.4787, 0.5923, 0.0281], ["Zn", 0.3795, 0.418, 0.308], ["Zn", 0.7756, 0.4658, 0.2973], ["Zn", 0.9268, 0.7142, 0.3074], ["O", 0.2037, 0.9146, 0.6751], ["O", 0.4772, 0.8761, 0.6107], ["O", 0.3991, 0.9519, 0.9648], ["O", 0.0089, 0.7745, 0.8766], ["Zn", 0.843, 0.5896, 0.0847], ["O", 0.9132, 0.9857, 0.9913], ["O", 0.0408, 0.4234, 0.7611], ["Y", 0.5803, 0.311, 0.3994], ["Zn", 0.1353, 0.5801, 0.1827], ["O", 0.947, 0.8814, 0.6808], ["Zn", 0.2451, 0.9434, 0.9924], ["Zn", 0.9002, 0.3767, 0.4666], ["O", 0.3963, 0.2531, 0.344], ["O", 0.2464, 0.363, 0.9604], ["Zn", 0.145, 0.3893, 0.3891], ["Zn", 0.2014, 0.1796, 0.9524], ["O", 0.1388, 0.4087, 0.2186], ["O", 0.7945, 0.1904, 0.049], ["O", 0.7241, 0.9768, 0.5547], ["O", 0.1706, 0.5741, 0.0223], ["O", 0.0415, 0.4754, 0.4811], ["O", 0.6567, 0.2375, 0.242], ["O", 0.4891, 0.0307, 0.238], ["O", 0.6222, 0.147, 0.4653], ["Zn", 0.9766, 0.8681, 0.0887], ["Y", 0.4456, 0.7716, 0.9914], ["Y", 0.546, 0.0576, 0.6073], ["O", 0.5116, 0.4098, 0.5463], ["Zn", 0.7155, 0.8181, 0.1486], ["O", 0.4335, 0.4604, 0.8033], ["Zn", 0.3002, 0.1576, 0.4429], ["O", 0.8336, 0.0947, 0.7863], ["O", 0.8847, 0.5956, 0.6631], ["O", 0.1434, 0.8493, 0.0703], ["O", 0.9734, 0.5969, 0.2028], ["O", 0.9007, 0.238, 0.558], ["Y", 0.7231, 0.0128, 0.9379], ["Y", 0.6036, 0.5399, 0.8968], ["O", 0.7879, 0.0517, 0.3293], ["Zn", 0.3652, 0.1272, 0.2303], ["Y", 0.2108, 0.6438, 0.4759], ["Zn", 0.5551, 0.4748, 0.1377], ["Zn", 0.036, 0.5206, 0.6361], ["Zn", 0.7947, 0.9395, 0.6897], ["Zn", 0.3908, 0.617, 0.7692], ["Zn", 0.9758, 0.4228, 0.1967], ["Zn", 0.8267, 0.6672, 0.5273], ["O", 0.0851, 0.1238, 0.681]]}, "run_times": ["r²SCAN and HSE06 on the channel's crystal in our DFT code (4 atoms): 11 s on 16 vCPUs (Intel Xeon).", "melt, quench and vibrations of the glass with PET-MAD, 6 runs (126 atoms): 2,283 to 2,630 s each on 4 vCPUs (AMD EPYC).", "r²SCAN relaxation of the glass in our DFT code, 6 runs (126 atoms): 142 to 496 s each on 16 vCPUs (Intel Xeon).", "levels of the glass in our DFT code, once with HSE06 and twice with dielectric-dependent PBE0, 6 runs (126 atoms): 652 to 1,145 s each on 16 vCPUs (Intel Xeon).", "melt and quench of the insulator on the channel with PET-MAD, 10 runs (303 atoms): 1,214 to 1,772 s each on 16 vCPUs (AMD EPYC).", "r²SCAN relaxation of the stack in our DFT code, 10 runs (393 atoms): 318 to 1,704 s each on 16 vCPUs (Intel Xeon)."]}